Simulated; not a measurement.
{"formula": "Cd2RhF8", "space_group": "C2/m", "property": "band gap", "method": {"name": "HSE06, without phonons or spin–orbit coupling", "program": "dft", "known_error": "In our one test on a magnet of a 4d or 5d metal HSE06's gap was about 2 eV wider than the measured one, and in 44 magnetic insulators of 3d metals it missed by 0.7 eV on average."}, "notes": ["The least direct gap is taken within one spin.", "HSE06's band edges were sought on its k-mesh, at points where the ground state's bands lie at or near their edges, and where its own levels pointed to a narrower gap. So a place that symmetry doesn't fix is usually taken from those bands, and is only rough.", "An atomic sphere holds only a third to three quarters of a 4d or 5d ion's spin.", "Coordinates of k are in the reciprocal axes of the conventional cell.", "The remaining notes are on the crystal's structure and ground state.", "r²SCAN can choose the wrong magnetic order, or give one to a crystal that really has none."], "caution": "The crystal's structure or ground state is in some doubt; see the notes after the results.", "structure": {"cell": {"a": 9.403, "b": 7.197, "c": 4.488, "beta": 109.19}, "sites": [["Cd", "4i", 0.3441, 0, 0.6417], ["Rh", "2a", 0, 0, 0], ["F", "4i", 0.1226, 0, 0.7444], ["F", "4i", 0.4077, 0, 0.1929], ["F", "8j", 0.1372, 0.1819, 0.2601]], "relaxed_in": "r²SCAN", "starting_structure": "a calculated one from the Alexandria database"}, "values": {"band_gap_eV": 2.27, "gap_type": "indirect", "valence_top_at": "near k = (0.45, 0.36, −0.12)", "conduction_bottom_at": "zone-boundary point k = (0.5, 0.5, −0.5)", "least_direct_gap_eV": 2.32, "least_direct_gap_at": "zone-boundary point k = (0.5, 0.5, −0.5)", "sizes_of_the_largest_moments_within_atomic_spheres_μB": {"Rh": 0.6}}, "ground_state": {"method": "r²SCAN", "program": "dft", "energy_above_hull_meV_per_atom": 9, "band_gap_eV": 0.48, "magnetic_order": "ferromagnetic", "kind_of_order_is_decided_in_this_method": false}, "notes_on_the_results": {"notes": ["Both edges belong to the minority spin.", "The remaining notes are on the crystal's structure and ground state.", "The magnetic order is undecided, since the lowest states are too close to rank with confidence.", "A distortion to a lower symmetry strains the crystal by up to 1.2% and shifts atoms by up to 0.06 Å, which is averaged out in the structure that is given.", "The ground state leaves out spin–orbit coupling, which is strong on Rh, and can change or remove the moments, and with them the order and any gap."]}, "run_times": {"this_property": ["HSE06 single point with band energies (11 atoms, 60 k-points, bands at 8 k-points, spin-polarised): 28 s on 16 vCPUs (AMD EPYC)."]}}